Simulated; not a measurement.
{"formula": "In4Sn3", "space_group": "P2_1/m", "property": "band gap", "method": {"name": "HSE06, without phonons or spin–orbit coupling", "program": "dft", "known_error": "In our tests HSE06 closed several narrow gaps, of up to 0.3 eV, and an optical one of 0.75 eV. A zero can also be false where the real crystal has a lower symmetry."}, "notes": ["The remaining notes are on the crystal's structure and ground state.", "r²SCAN puts grey tin, the reference for Sn, about 0.1 eV per atom too far below white tin, the metal (against the real difference in Mehl et al., arXiv:2010.07168). So a metal's formation energy can be about 0.1 eV too high for each Sn atom, as our fit to measured intermetallics also finds, with a wide scatter. That changes its energy above the hull only where elemental Sn is a competing phase."], "values": {"band_gap_eV": 0.0, "band_gap_with_spin_orbit_eV": null}, "structure": {"cell": {"a": 8.519, "b": 6.031, "c": 8.536, "beta": 119.78}, "sites": [["In", "2e", 0.0009, 0.25, 0.4967], ["In", "2e", 0.4269, 0.25, 0.7861], ["In", "2e", 0.5713, 0.25, 0.2133], ["In", "2e", 0.7156, 0.25, 0.644], ["Sn", "2e", 0.1428, 0.25, 0.9344], ["Sn", "2e", 0.2851, 0.25, 0.3531], ["Sn", "2e", 0.8611, 0.25, 0.0726]], "relaxed_in": "r²SCAN", "starting_structure": "a calculated one from the Alexandria database"}, "ground_state": {"method": "r²SCAN", "program": "dft", "energy_above_hull_meV_per_atom": 68, "band_gap_eV": 0.0, "band_gap_with_spin_orbit_eV": 0.0, "magnetic_order": "none"}, "notes_on_the_results": {"notes": ["HSE06 with spin–orbit coupling wasn't run, since so plain a metal would have no gap with it either.", "The remaining notes are on the crystal's structure and ground state.", "The crystal's relaxation began in space group P-1 with 14 atoms in the primitive cell, and ended within 0.03 Å of the higher symmetry of space group P2_1/m."]}, "run_times": {"this_property": ["HSE06 single point with band energies (14 atoms, 48 k-points, bands at 12 k-points): 42 s on 32 vCPUs (AMD EPYC)."]}}